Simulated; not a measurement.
{"formula": "HfZrNb4", "space_group": "F-43m", "property": "orbital make-up of the electronic states", "method": {"name": "r²SCAN, with Löwdin's projections of the states", "program": "our DFT code", "known_error": "In our tests on 61 crystals, our DFT code and VASP agreed within 0.05 eV on a centre and 1 point on a share nine times in ten, but another choice of orbitals often changes a share by 10 to 60% of itself, and typically moves a centre by 0.1 eV, or by 0.3 for an early metal's d and 0.7 for a metal's p."}, "notes": ["Our DFT code projects the states on free atoms' orbitals, made orthogonal by Löwdin's method, and our own script averages over energy, so counts and shares are approximate.", "A shell's centre is the mean energy of the middle 80% of its filled states, over all its element's atoms, and its marks are the means around their 10% and 90% points. Its count includes its share of the bonds, so a formally empty shell has one too.", "Energies are from the Fermi level, and states are counted down to −17 eV. A shell may have gaps between its marks, so its centre is a mean and needn't be a level. Weight in a distant band can pull a mark far out, and the centre too.", "Densities of states are of both spins, and are converged to about 5%, except beside narrow peaks and in dips. Those at the Fermi level are averaged over about 0.1 eV, so beside a steep edge they take in its tail.", "The rest of the states lies in shells that aren't named, such as most elements' outer s, or in no orbital, as between the atoms. Most metals' empty p shells aren't projected on, so their neighbours' counts and shares take in part of that weight.", "These states are calculated without spin–orbit coupling, which would split Hf 5d."], "caution": "The crystal's structure or ground state is in some doubt; see the notes after the results.", "values": {"filled_shells": {"Hf 5d": {"electrons_per_atom": 2.7, "centre_eV": -1.1, "lower_mark_eV": -2.8, "upper_mark_eV": -0.1}, "Zr 4d": {"electrons_per_atom": 2.9, "centre_eV": -1.05, "lower_mark_eV": -2.9, "upper_mark_eV": -0.1}, "Nb 4d": {"electrons_per_atom": 4.4, "centre_eV": -1.46, "lower_mark_eV": -3.1, "upper_mark_eV": -0.3}}, "states_at_the_fermi_level_per_eV_per_atom": 1.82, "mean_states_per_eV_per_atom_in_ranges_from_the_fermi_level": {"−1.5 to 0 eV": 1.67, "−0.3 to 0 eV": 2.19, "0 to 0.3 eV": 1.25, "0 to 1.5 eV": 0.62}, "shares_at_the_fermi_level_percent": {"Nb 4d": 51, "Hf 5d": 18, "Zr 4d": 17, "the rest": 14}, "states_at_the_fermi_level_per_eV_per_atom_of_its_element": {"Hf 5d": 1.96, "Zr 4d": 1.9, "Nb 4d": 1.39}}, "structure": {"cell": {"a": 7.827}, "sites": [["Hf", "4a", 0, 0, 0], ["Zr", "4c", 0.25, 0.25, 0.25], ["Nb", "16e", 0.625, 0.625, 0.625]], "relaxed_in": "r²SCAN", "starting_structure": "a calculated one from the Alexandria database"}, "ground_state": {"method": "r²SCAN", "program": "our DFT code", "energy_above_hull_meV_per_atom": 63, "magnetic_order": "ferromagnetic", "kind_of_order_is_decided_in_this_method": false}, "notes_on_the_results": {"notes": ["Within 1.5 eV of the Fermi level the density of states, per eV and atom and averaged over about 0.1 eV, is highest (2.26) at −0.20 eV. It stays above half of that from −1.43 to +0.18 eV. Within 1.5 eV of the Fermi level it is lowest (0.39) at +0.60 eV.", "The remaining notes are on the crystal's structure and ground state.", "The magnetic order is undecided, since the lowest states are too close to rank with confidence. DFT often gives a metal weak moments that the real one lacks, so this one's may not be real."]}, "run_times": {"this_property": ["Our DFT code, r²SCAN single point with density of states (6 atoms, 8×8×8 k-mesh, 15×15×15 k-mesh for the density of states, spin-polarised): 28 s on 16 vCPUs (AMD EPYC)."]}}